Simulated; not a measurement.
{"property": "formation energy and charge levels of a defect in a 2D semiconductor or insulator", "host": "monolayer h-BN (honeycomb)", "formula": "BN", "defect": "Nb on a site of B beside a vacancy on a site of N", "symbol": "Nb_B–v_N", "series": ["Atoms on a site of B, beside a vacancy on a site of N, in monolayer h-BN, with what is put in changing", "Monolayers with Nb on the site of a cation beside a vacancy on the site of an anion, with the host changing"], "method": "Plane-wave PAW DFT in our DFT code, on a free-standing monolayer that repeats only in its plane, with no symmetry and no vibrations. r²SCAN+rVV10 made 70 rough relaxations in a cell of 50 sites at one k-point, from different sites, remade bonds, random moves and net spins, and from the lowest neutral shapes among 120 relaxations in a learned potential. The search had no starts from the learned potential PET-MAD. In 3,051 other cases its starts gave a neutral form over 0.1 eV (4% of a typical gap) below the other first starts' in 1.0%, and such a form of another defect in 2.4%. That test covered only neutral states. r²SCAN+rVV10 relaxed the lowest few at each charge in the main cell of 162 sites at Γ, and HSE06, which has no dispersion here, relaxed the lowest few of those, and each charge's shape at the next. r²SCAN+rVV10 also tried HSE06's lowest. rev-vdW-DF2 relaxed only r²SCAN+rVV10's lowest, or failing that HSE06's. Each of these three functionals has its own lattice, which is held. Forces were brought under 0.025 eV/Å. The charges from −2 to +2 were tried. The screened hybrid is a single point on HSE06's structure. It is r²SCAN with a share of exact exchange that follows the sheet's calculated screening, from 18% at short range to 100% at long range. Spin–orbit coupling is only in the values that name it, which are single points with any moment along the normal. Each listed charge's lowest state in the main cell was tested by our DFT code's search for lower electronic states. A charged cell is corrected to a lone defect by our own form of the dielectric-slab correction (after Komsa and others, Phys. Rev. X 4, 031044), with r²SCAN+rVV10's static polarisabilities and the far atoms' potentials.", "lab_check_and_known_error": "This kind missed its lab check for levels, sites and ionisation energies, and passed it for the type of doping. The levels were measured by tunnelling in Mo and W dichalcogenides on substrates, while these sheets are free, and are themselves uncertain by 0.1 to 0.35 eV. With spin–orbit shifts added, HSE06's one-electron levels missed 21 measured depths by 0.30 eV on average (14% of the gap, against a mark of 10%), mostly by being shallower, and ordered 87% of clearly different pairs rightly. Its charge transition levels missed 12 by 0.29 eV (15%), the screened hybrid's by 0.27 (14%), and both ordered only 55% rightly. HSE06 had the measured type of doping in 24 of 26 cases, and the site, shape or spin in 10 of 14, some of them measured on thicker crystals, and two hosts' ionisation energies missed by 3% on average. Before doubtful measurements were set aside those were 25 of 29, 10 of 15 and, for three hosts, 6%. No formation energy was checked against a measurement. In r²SCAN+rVV10, and mostly in Mo and W dichalcogenides, a cell about twice as large moved formation energies and levels by 0.02 eV on average (under 1% of the mean energy or gap), though a shallow carrier's can move by 0.2. In that functional VASP repeated 49 formation energies to 0.02 eV on average (0.7% of their mean size), and 99 levels to under 0.01 eV (0.3% of the gap). In 59 cases from across this kind, a search with three times the starts found an HSE06 state that was over 0.1 eV lower (4% of a typical gap) at 10 of 195 charges, by up to 0.85 eV, though at none in a Mo or W dichalcogenide.", "definitions": "A defect counts as named while its guests stay near their sites and no other atom leaves its own by most of a bond. Other defects of the same atoms, such as swaps, weren't searched in full. Charge transition levels are thermodynamic, between the lowest shapes and spins found at each charge, and include the weakly screened energy of charging a sheet in vacuum. Of the band gaps, only the screened hybrid's and G₀W₀'s have that energy too, so a level just beyond another method's edge (a negative depth) can be inside a free sheet's gap. The screened hybrid's depths can be a few tenths of an eV too large, as its gap is mostly wider than G₀W₀'s and lacks spin–orbit coupling. A substrate or a dielectric would narrow the gap, and make donors and acceptors shallower. A carrier spreads over the cell if its mean weight on the outer half of the atoms is over 60% of that on all. A charge that is only such a carrier isn't counted, and a method that doesn't hold a charge has no value for its levels. A defect that is positive at mid-gap acts as a donor, and one that is negative as an acceptor, while a neutral one may still be a deep trap. There two charges are given where a level lies within 0.1 eV, and a neutral defect's spread carrier counts as given up. The screening length is 2π times the in-plane polarisability. One-electron levels are Kohn–Sham eigenvalues above that method's valence band, aligned by the far atoms with no charge correction. They're among the ten bands on either side of the last filled one, less those that spread over the cell. Without spin or spin–orbit coupling each holds two electrons. HSE06's solid reservoirs have r²SCAN+rVV10's cells, which are scaled to its own minimum unless they hold layers, chains or molecules. In a limit that is rich in one of the host's elements, the monolayer sets the other's, and no further compound is considered. A method in which the monolayer is unstable against its elements has no such limits. Heights count from the bent sheet, and nearest atoms are in Å from the defect's middle, with z along the normal. Moments are Hirshfeld's. A small v is a vacancy.", "notes": ["The bottom of this sheet's conduction band is a weakly bound state near the vacuum level, so depths from it are less sure.", "Nb_B–v_N(-1) has another spin within 0.05 eV in HSE06, so its spin is undecided.", "Nb_B–v_N(-1) has opposed moments in HSE06, which favours them, so it may be a broken-symmetry stand-in for the true spin state. Its largest moment is 0.4 μB there, and 0.4 in r²SCAN+rVV10.", "Nb_B–v_N(-1) bends or strains the whole cell, so its energy depends on the cell's size.", "At the charge -2, HSE06 didn't hold a further electron at the defect."], "host_values": {"lattice_constants_Å": {"HSE06": [2.495], "r²SCAN+rVV10": [2.499], "rev-vdW-DF2": [2.509]}, "bonds_in_HSE06_Å": {"B–N": [1.44]}, "band_gap_eV": {"HSE06": 5.67, "screened hybrid": 7.72, "r²SCAN+rVV10": 5.21, "rev-vdW-DF2": 4.36, "r²SCAN+rVV10 with spin–orbit coupling": 5.21, "G₀W₀ from r²SCAN, on HSE06's structure": 7.34}, "valence_band_from_the_vacuum_eV": {"HSE06": -6.57, "screened hybrid": -7.85, "r²SCAN+rVV10": -6.04, "rev-vdW-DF2": -5.97, "r²SCAN+rVV10 with spin–orbit coupling": -6.04}, "static_screening_length_in_r²SCAN+rVV10_Å": 8.6, "formation_energy_eV_per_formula_unit": {"HSE06": -2.67, "r²SCAN+rVV10": -2.69, "rev-vdW-DF2": -2.55}}, "formation_energy_when_neutral_eV": {"caution": "Some of these results are doubtful; see the notes after them.", "from bcc Nb, α-B and N₂ gas": {"HSE06": 9.47, "r²SCAN+rVV10": 9.69, "rev-vdW-DF2": 9.52}, "on the two limits": "They are lower bounds, since a guest's own compounds with the host's elements may form first, which can raise them by several eV.", "B-rich, with Nb from bcc Nb": {"HSE06": 6.8, "r²SCAN+rVV10": 7.0, "rev-vdW-DF2": 6.97}, "N-rich, with Nb from bcc Nb": {"HSE06": 6.8, "r²SCAN+rVV10": 7.0, "rev-vdW-DF2": 6.97}, "notes_on_the_results": {"caution": ["The defect bends or strains the whole cell, so its energies depend on the cell's size, and a substrate would change them."]}}, "energy_to_part_it_into_its_two_neutral_defects_eV": {"HSE06": 4.48, "r²SCAN+rVV10": 4.31, "rev-vdW-DF2": 4.37}, "charge_with_the_Fermi_level_at_mid_gap": {"HSE06": "0", "screened hybrid": "0", "r²SCAN+rVV10": "0", "rev-vdW-DF2": "0"}, "charges_stable_within_the_gap": {"HSE06": [1, 0, -1], "screened hybrid": [1, 0, -1]}, "charge_transition_levels": [{"transition": "(+2/+1)", "from_the_vacuum_eV": {"HSE06": -7.9, "screened hybrid": -8.09, "r²SCAN+rVV10": -7.78, "rev-vdW-DF2": -7.71, "r²SCAN+rVV10 with spin–orbit coupling": -7.78}, "above_the_valence_band_eV": {"HSE06": -1.33, "screened hybrid": -0.24, "r²SCAN+rVV10": -1.74, "rev-vdW-DF2": -1.73, "r²SCAN+rVV10 with spin–orbit coupling": -1.74}, "below_the_conduction_band_eV": {"HSE06": 7.0, "screened hybrid": 7.96, "r²SCAN+rVV10": 6.94, "rev-vdW-DF2": 6.1, "r²SCAN+rVV10 with spin–orbit coupling": 6.94}}, {"transition": "(+1/0)", "from_the_vacuum_eV": {"HSE06": -5.16, "screened hybrid": -5.17, "r²SCAN+rVV10": -5.05, "rev-vdW-DF2": -5.28, "r²SCAN+rVV10 with spin–orbit coupling": -5.05}, "above_the_valence_band_eV": {"HSE06": 1.41, "screened hybrid": 2.67, "r²SCAN+rVV10": 1.0, "rev-vdW-DF2": 0.69, "r²SCAN+rVV10 with spin–orbit coupling": 0.99}, "below_the_conduction_band_eV": {"HSE06": 4.26, "screened hybrid": 5.05, "r²SCAN+rVV10": 4.21, "rev-vdW-DF2": 3.67, "r²SCAN+rVV10 with spin–orbit coupling": 4.21}}, {"transition": "(0/-1)", "from_the_vacuum_eV": {"HSE06": -1.99, "screened hybrid": -2.06, "r²SCAN+rVV10": -2.08, "rev-vdW-DF2": -2.34, "r²SCAN+rVV10 with spin–orbit coupling": -2.08}, "above_the_valence_band_eV": {"HSE06": 4.58, "screened hybrid": 5.79, "r²SCAN+rVV10": 3.96, "rev-vdW-DF2": 3.64, "r²SCAN+rVV10 with spin–orbit coupling": 3.96}, "below_the_conduction_band_eV": {"HSE06": 1.09, "screened hybrid": 1.93, "r²SCAN+rVV10": 1.24, "rev-vdW-DF2": 0.73, "r²SCAN+rVV10 with spin–orbit coupling": 1.24}}], "agreement_of_the_methods": "HSE06, r²SCAN+rVV10 and rev-vdW-DF2 agree on the sign of the formation energy from the elements, and span 0.22 eV, or 2% of the largest. HSE06, screened hybrid, r²SCAN+rVV10 and rev-vdW-DF2 agree on its charge at mid-gap. From the vacuum, the 4 functionals' (+2/+1) levels span 0.38 eV, or 7% of HSE06's gap. From the vacuum, the 4 functionals' (+1/0) levels span 0.23 eV, or 4% of HSE06's gap. From the vacuum, the 4 functionals' (0/-1) levels span 0.35 eV, or 6% of HSE06's gap.", "states": [{"charge": 2, "method": "HSE06", "net_spin_μB": 1, "structure": "One Nb lies 0.93 Å along the normal and 0.31 Å sideways from a site of B, with 2 N at 1.86 Å and 4 B at 2.52 (×2) and 2.74 (×2) Å. A site of N is empty, and around it B–B is 2.43 Å, against 2.50 Å in the perfect sheet. The two sites are 1.44 Å apart. The sheet bends by 0.4 Å across the cell.", "largest_moments_μB": ["Nb 0.94"], "Bader_charges_e": ["Nb +1.85"], "one_electron_levels_in_the_gap_eV": {"HSE06": ["0.94: up, empty, 48% on Nb, 28% on N, 23% on B", "1.47: up, empty, 68% on Nb, 18% on N, 14% on B", "2.38: up, empty, 63% on Nb, 19% on N, 18% on B", "2.85: up, empty, 43% on B, 34% on Nb, 23% on N", "3.11: up, empty, 43% on Nb, 29% on B, 28% on N", "4.58: up, empty, 45% on B, 27% on N, 27% on Nb", "4.88: up, empty, 74% on B, 25% on N", "5.28: up, empty, 68% on B, 26% on N, 6% on Nb", "5.35: up, empty, 70% on B, 28% on N", "5.40: up, empty, 71% on B, 28% on N", "1.31: down, empty, 48% on Nb, 28% on B, 24% on N", "1.57: down, empty, 59% on Nb, 25% on B, 16% on N", "2.02: down, empty, 74% on Nb, 17% on N, 9% on B", "2.65: down, empty, 63% on Nb, 19% on N, 18% on B", "3.19: down, empty, 40% on Nb, 38% on B, 22% on N", "3.38: down, empty, 45% on Nb, 27% on B, 27% on N", "4.91: down, empty, 74% on B, 25% on N", "4.95: down, empty, 46% on B, 29% on N, 25% on Nb", "5.29: down, empty, 69% on B, 26% on N, 6% on Nb", "5.36: down, empty, 69% on B, 28% on N"], "r²SCAN+rVV10 with spin–orbit coupling": ["0.15: empty", "0.57: empty", "0.71: empty", "0.93: empty", "1.38: empty", "1.78: empty", "1.95: empty", "2.21: empty", "2.35: empty", "2.65: empty", "2.69: empty", "4.07: empty", "4.20 (×2): empty", "4.40: empty", "4.58 (×2): empty", "4.65 (×2): empty", "4.70: empty"]}, "charge_correction_eV": 3.63, "nearest_atoms": ["Nb 0.00 -0.27 1.23", "B -1.22 1.66 0.15", "B 1.21 1.66 0.16", "N -1.33 -1.36 0.51", "N 1.33 -1.36 0.52", "N 2.41 0.85 0.27", "N -2.41 0.85 0.26", "N -1.23 3.03 0.00", "N 1.23 3.03 0.00", "B -2.54 -0.60 0.28", "B 2.54 -0.60 0.29", "B -1.27 -2.82 0.33", "B 1.27 -2.83 0.33", "N 0.00 -3.49 0.29", "B 0.00 3.79 -0.04"]}, {"charge": 1, "method": "HSE06", "net_spin_μB": 2, "structure": "One Nb lies 0.99 Å along the normal and 0.39 Å sideways from a site of B, with 2 N at 1.93 Å and 4 B at 2.42 (×2) and 2.78 (×2) Å. A site of N is empty, and around it B–B is 2.48 Å, against 2.50 Å in the perfect sheet. The two sites are 1.44 Å apart. The sheet bends by 0.4 Å across the cell.", "largest_moments_μB": ["Nb 1.46", "B 0.11", "B 0.11"], "Bader_charges_e": ["Nb +1.64"], "one_electron_levels_in_the_gap_eV": {"HSE06": ["0.13: up, filled, 66% on Nb, 22% on N, 11% on B", "0.36: up, filled, 37% on N, 37% on Nb, 26% on B", "2.63: up, empty, 71% on Nb, 14% on B, 14% on N", "3.41: up, empty, 51% on Nb, 27% on B, 22% on N", "3.64: up, empty, 47% on Nb, 27% on B, 26% on N", "3.82: up, empty, 52% on Nb, 30% on B, 18% on N", "5.30: up, empty, 49% on B, 29% on N, 22% on Nb", "5.66: up, empty, 76% on B, 23% on N", "2.59: down, empty, 41% on B, 39% on Nb, 20% on N", "2.91: down, empty, 48% on Nb, 36% on B, 16% on N", "3.37: down, empty, 78% on Nb, 13% on N, 9% on B", "3.89: down, empty, 60% on Nb, 21% on N, 19% on B", "4.29: down, empty, 50% on Nb, 31% on B, 19% on N", "4.35: down, empty, 53% on Nb, 25% on N, 22% on B", "5.64: down, empty, 50% on B, 39% on N, 10% on Nb"], "r²SCAN+rVV10 with spin–orbit coupling": ["0.15: filled", "0.29: filled", "1.75 (×2): empty", "2.11: empty", "2.56: empty", "2.65: empty", "2.83: empty", "3.07: empty", "3.12: empty", "3.59: empty", "3.63: empty", "4.74: empty", "4.89: empty", "4.97: empty", "5.04: empty", "5.11 (×2): empty", "5.16 (×2): empty", "5.19: empty"]}, "charge_correction_eV": 0.93, "nearest_atoms": ["Nb 0.00 -0.22 -1.39", "B -1.24 1.58 -0.35", "B 1.24 1.58 -0.35", "N 1.33 -1.35 -0.57", "N -1.33 -1.35 -0.58", "N -2.47 0.83 -0.32", "N 2.47 0.83 -0.32", "N -1.24 2.98 -0.22", "N 1.24 2.99 -0.22", "B 1.27 -2.80 -0.41", "B -1.27 -2.80 -0.42", "B 2.54 -0.63 -0.34", "B -2.54 -0.63 -0.34", "N 0.00 -3.49 -0.40", "B 0.00 3.73 -0.18"]}, {"charge": 0, "method": "HSE06", "net_spin_μB": 1, "structure": "One Nb lies 1.04 Å along the normal and 0.48 Å sideways from a site of B, with 2 N at 2.00 Å and 4 B at 2.30 (×2) and 2.86 (×2) Å. A site of N is empty, and around it B–B is 2.62 Å, against 2.50 Å in the perfect sheet. The two sites are 1.44 Å apart. The sheet bends by 0.6 Å across the cell.", "largest_moments_μB": ["Nb 0.93"], "Bader_charges_e": ["Nb +1.51"], "one_electron_levels_in_the_gap_eV": {"HSE06": ["1.45: up, filled, 38% on B, 36% on Nb, 25% on N", "1.58: up, filled, 76% on Nb, 12% on B, 12% on N", "3.83: up, empty, 61% on Nb, 26% on B, 13% on N", "4.36: up, empty, 58% on Nb, 23% on B, 19% on N", "4.62: up, empty, 52% on Nb, 25% on B, 22% on N", "5.18: up, empty, 52% on Nb, 27% on B, 21% on N", "1.62: down, filled, 42% on B, 34% on Nb, 23% on N", "4.02: down, empty, 43% on B, 42% on Nb, 16% on N", "4.47: down, empty, 78% on Nb, 11% on B, 11% on N", "4.64: down, empty, 63% on Nb, 19% on B, 18% on N", "4.95: down, empty, 52% on Nb, 26% on B, 22% on N", "5.50: down, empty, 43% on Nb, 33% on B, 24% on N"], "r²SCAN+rVV10 with spin–orbit coupling": ["1.46: filled", "1.53: filled", "1.62: filled", "2.99: empty", "3.15: empty", "3.45: empty", "3.57: empty", "3.78: empty", "3.89: empty", "4.15: empty", "4.45: empty", "4.73: empty"]}, "nearest_atoms": ["Nb 0.00 -0.16 1.53", "B 1.31 1.47 0.57", "B -1.31 1.48 0.57", "N 1.35 -1.34 0.64", "N -1.35 -1.34 0.64", "N 1.26 2.92 0.42", "N -1.26 2.92 0.43", "B 1.27 -2.76 0.48", "B -1.27 -2.77 0.47", "N 2.56 0.81 0.32", "N -2.56 0.81 0.33", "B 2.57 -0.64 0.35", "B -2.57 -0.64 0.35", "B 0.00 3.64 0.41", "N 0.00 -3.48 0.47"], "next_states_found": [{"higher_by_eV": {"HSE06": 0.49}, "net_spin_μB": 3, "structure": "One Nb lies 1.06 Å along the normal and 0.45 Å sideways from a site of B, with 2 N at 2.00 Å and 4 B at 2.38 (×2) and 2.83 (×2) Å. A site of N is empty, and around it B–B is 2.48 Å, against 2.50 Å in the perfect sheet. The two sites are 1.44 Å apart. The sheet bends by 0.6 Å across the cell."}]}, {"charge": -1, "method": "HSE06", "net_spin_μB": 0, "structure": "One Nb lies 1.06 Å along the normal and 0.51 Å sideways from a site of B, with 2 N at 2.04 Å and 4 B at 2.24 (×2) and 2.87 (×2) Å. A site of N is empty, and around it B–B is 2.52 Å, against 2.50 Å in the perfect sheet. The two sites are 1.44 Å apart. The sheet bends by 0.7 Å across the cell.", "largest_moments_μB": ["Nb -0.37", "B 0.12", "B 0.12"], "Bader_charges_e": ["Nb +1.23"], "one_electron_levels_in_the_gap_eV": {"HSE06": ["0.29: up, filled, 82% on N, 14% on B", "0.49: up, filled, 82% on N, 14% on B", "0.64: up, filled, 60% on B, 22% on N, 18% on Nb", "2.73: up, filled, 45% on B, 35% on Nb, 20% on N", "3.76: up, filled, 45% on Nb, 40% on B, 15% on N", "5.56: up, empty, 42% on Nb, 31% on B, 27% on N", "0.27: down, filled, 82% on N, 13% on B, 5% on Nb", "0.49: down, filled, 82% on N, 14% on B", "0.83: down, filled, 60% on B, 21% on Nb, 19% on N", "2.77: down, filled, 42% on B, 39% on Nb, 19% on N", "3.48: down, filled, 80% on Nb, 11% on B, 8% on N", "5.13: down, empty, 44% on B, 39% on Nb, 17% on N"], "r²SCAN+rVV10 with spin–orbit coupling": ["0.02 (×2): filled", "0.27 (×2): filled", "0.48 (×2): filled", "0.62: filled", "0.79: filled", "2.67: filled", "2.72: filled", "3.21: filled", "3.45: filled", "4.45: empty", "4.71: empty", "4.76: empty", "4.89: empty", "5.08 (×2): empty"]}, "charge_correction_eV": 0.92, "nearest_atoms": ["Nb 0.00 -0.14 1.64", "B -1.26 1.46 0.70", "B 1.26 1.46 0.71", "N -1.36 -1.35 0.70", "N 1.36 -1.35 0.71", "N -1.25 2.91 0.46", "N 1.25 2.91 0.46", "B -1.27 -2.76 0.52", "B 1.27 -2.76 0.53", "N -2.56 0.80 0.46", "N 2.56 0.80 0.47", "B -2.56 -0.65 0.46", "B 2.57 -0.65 0.48", "B 0.00 3.63 0.42", "N 0.00 -3.48 0.50"], "next_states_found": [{"higher_by_eV": {"HSE06": 0.0}, "net_spin_μB": 2, "structure": "One Nb lies 1.08 Å along the normal and 0.51 Å sideways from a site of B, with 2 N at 2.05 Å and 4 B at 2.27 (×2) and 2.89 (×2) Å. A site of N is empty, and around it B–B is 2.58 Å, against 2.50 Å in the perfect sheet. The two sites are 1.44 Å apart. The sheet bends by 0.8 Å across the cell."}]}], "lowest_neutral_shapes_of_the_search": [{"method": "r²SCAN+rVV10, roughly, in the small cell", "above_the_lowest_eV": 0.0, "net_spin_μB": 1, "structure": "One Nb lies 1.04 Å along the normal and 0.49 Å sideways from a site of B, with 2 N at 2.01 Å and 4 B at 2.30 (×2) and 2.85 (×2) Å. A site of N is empty, and around it B–B is 2.60 Å, against 2.50 Å in the perfect sheet. The two sites are 1.44 Å apart. The sheet bends by 0.4 Å across the cell."}, {"method": "r²SCAN+rVV10, roughly, in the small cell", "above_the_lowest_eV": 0.38, "net_spin_μB": 3, "structure": "One Nb lies 0.98 Å along the normal and 0.46 Å sideways from a site of B, with 3 N at 1.99, 2.02 and 2.73 Å and 4 B at 2.29, 2.40, 2.68 and 2.88 Å. A site of N is empty, and around it B–B is 2.45 Å, against 2.50 Å in the perfect sheet. The two sites are 1.44 Å apart. The sheet bends by 0.4 Å across the cell."}, {"method": "r²SCAN+rVV10, roughly, in the small cell", "above_the_lowest_eV": 2.33, "net_spin_μB": 1, "structure": "One B lies 0.20 Å along the normal and 0.85 Å sideways from a site of B, with 2 N at 1.40 and 1.50 Å and 1 B at 1.70 Å. One N lies 0.65 Å along the normal and 0.79 Å sideways from a site of N, with 2 B at 1.40 and 1.47 Å and 1 Nb at 2.03 Å. From it, that site's other neighbours are 1 B at 2.62 Å. One Nb lies 1.01 Å along the normal and 0.44 Å sideways from a site of B, with 3 N at 1.99 and 2.02 (×2) Å and 3 B at 2.35, 2.59 and 2.81 Å. A site of N is empty. The sheet bends by 0.9 Å across the cell."}], "run_times": ["r²SCAN+rVV10 single point in our DFT code (50 atoms): 9 s on 4 vCPUs (AMD EPYC).", "r²SCAN+rVV10 rough relaxations of the search, up to eight in turn, in our DFT code, 16 runs (49 atoms): 27 to 7,458 s each on 4 vCPUs (AMD EPYC 9755).", "relaxations with a learned potential, and not DFT (49 atoms): 10 s on one shared H100.", "r²SCAN+rVV10 single point in our DFT code, 6 runs (161 to 162 atoms): 28 to 219 s each on 16 vCPUs (AMD EPYC, AMD EPYC 9755).", "r²SCAN+rVV10 relaxation in our DFT code, 10 runs (161 atoms): 224 to 1,845 s each on 16 vCPUs (AMD EPYC 9755).", "HSE06 single point in our DFT code (162 atoms): 16 s on one H200.", "HSE06 relaxation in our DFT code, 7 runs (161 atoms): 19 to 296 s each on one H100.", "HSE06 search for a lower electronic state in our DFT code, 5 runs (161 atoms): 31 to 100 s each on one H100.", "r²SCAN+rVV10 search for a lower electronic state in our DFT code, 5 runs (161 atoms): 232 to 1,699 s each on 16 vCPUs (AMD EPYC 9755).", "screened hybrid single point in our DFT code (162 atoms): 33 s on one H200.", "screened hybrid single point with a search for a lower electronic state in our DFT code, 4 runs (161 atoms): 86 to 153 s each on one H100.", "rev-vdW-DF2 single point in our DFT code (162 atoms): 27 s on 16 vCPUs (AMD EPYC).", "rev-vdW-DF2 relaxation with a search for a lower electronic state in our DFT code, 4 runs (161 atoms): 378 to 912 s each on 16 vCPUs (AMD EPYC 9755).", "r²SCAN+rVV10 spin–orbit single point in our DFT code (162 atoms): 14 s on one H200.", "r²SCAN+rVV10 spin–orbit single point with a search for a lower electronic state in our DFT code, 4 runs (161 atoms): 23 to 56 s each on one H100."]}